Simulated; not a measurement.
{"formula": "LiNbO3", "space_group": "Amm2", "property": "orbital make-up of the electronic states", "method": {"name": "r²SCAN, with Löwdin's projections of the states", "program": "our DFT code", "known_error": "In our tests on 61 crystals, our DFT code and VASP agreed within 0.05 eV on a centre and 1 point on a share nine times in ten, but another choice of orbitals often changes a share by 10 to 60% of itself, and typically moves a centre by 0.1 eV, or by 0.3 for an early metal's d and 0.7 for a metal's p."}, "notes": ["Our DFT code projects the states on free atoms' orbitals, made orthogonal by Löwdin's method, and our own script averages over energy, so counts and shares are approximate.", "A shell's centre is the mean energy of the middle 80% of its filled states, over all its element's atoms, and its marks are the means around their 10% and 90% points. Its count includes its share of the bonds, so a formally empty shell has one too.", "What a shell has below the lowest energy that is counted, as in the 2s bands of N, O and F, is left out, so its count can be short.", "Energies are from the valence-band top, and states are counted down to −12 eV. A shell may have gaps between its marks, so its centre is a mean and needn't be a level. Weight in a distant band can pull a mark far out, and the centre too.", "The shares of the highest filled and the lowest empty state are means over any states that are degenerate with them. Those within 0.3 eV can differ, since a flatter band nearby can outweigh that state.", "The rest of the states lies in shells that aren't named, such as most elements' outer s, or in no orbital, as between the atoms. Most metals' empty p shells aren't projected on, so their neighbours' counts and shares take in part of that weight.", "The remaining notes are on the crystal's structure and ground state.", "The gap in r²SCAN is typically 20 to 30% too narrow, by our tests."], "structure": {"cell": {"a": 3.881, "b": 7.664, "c": 8.049}, "sites": [["Li", "2a", 0, 0, -0.0022], ["Li", "2a", 0, 0, 0.5], ["Nb", "4e", 0.5, 0.2438, 0.6594], ["O", "2b", 0.5, 0, 0.1682], ["O", "2b", 0.5, 0, 0.5712], ["O", "4d", 0, 0.2478, 0.6114], ["O", "4e", 0.5, 0.1931, 0.877]], "relaxed_in": "r²SCAN", "starting_structure": "a calculated one from the Alexandria database"}, "values": {"filled_shells": {"Nb 4d": {"electrons_per_atom": 2.5, "centre_eV": -3.62, "lower_mark_eV": -4.8, "upper_mark_eV": -1.8}, "O 2p": {"electrons_per_atom": 4.9, "centre_eV": -2.2, "lower_mark_eV": -4.4, "upper_mark_eV": -0.6}}, "shares_within_0.3_eV_of_the_valence_band_top_percent": {"O 2p": 98, "the rest": 1}, "shares_within_0.3_eV_of_the_conduction_band_bottom_percent": {"Nb 4d": 96, "O 2p": 4, "the rest": 1}, "shares_of_the_highest_filled_state_percent": {"O 2p": 99, "the rest": 1}, "shares_of_the_lowest_empty_state_percent": {"Nb 4d": 99, "O 2p": 1}}, "ground_state": {"method": "r²SCAN", "program": "our DFT code", "energy_above_hull_meV_per_atom": 81, "magnetic_order": "none"}, "notes_on_the_results": {"notes": ["The remaining notes are on the crystal's structure and ground state.", "The crystal lies 81 meV per atom above another structure of this formula, a measured one (COD 2101175) in space group R3c."]}, "run_times": {"this_property": ["Our DFT code, r²SCAN single point with density of states (10 atoms, 175 k-points, 1,400-point k-mesh for the density of states): 22 s on 16 vCPUs (Intel Xeon)."]}}